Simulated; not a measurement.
{"formula": "SrBiO2Br", "space_group": "Cmcm", "property": "orbital make-up of the electronic states", "method": {"name": "r²SCAN, with Löwdin's projections of the states", "program": "our DFT code", "known_error": "In our tests on 61 crystals, our DFT code and VASP agreed within 0.05 eV on a centre and 1 point on a share nine times in ten, but another choice of orbitals often changes a share by 10 to 60% of itself, and typically moves a centre by 0.1 eV, or by 0.3 for an early metal's d and 0.7 for a metal's p."}, "notes": ["Our DFT code projects the states on free atoms' orbitals, made orthogonal by Löwdin's method, and our own script averages over energy, so counts and shares are approximate.", "A shell's centre is the mean energy of the middle 80% of its filled states, over all its element's atoms, and its marks are the means around their 10% and 90% points. Its count includes its share of the bonds, so a formally empty shell has one too.", "What a shell has below the lowest energy that is counted, as in the 2s bands of N, O and F, is left out, so its count can be short.", "Energies are from the valence-band top, and states are counted down to −12 eV, or −17 for Bi 6s. A shell may have gaps between its marks, so its centre is a mean and needn't be a level. Weight in a distant band can pull a mark far out, and the centre too.", "The shares of the highest filled and the lowest empty state are means over any states that are degenerate with them. Those within 0.3 eV can differ, since a flatter band nearby can outweigh that state.", "The rest of the states lies in shells that aren't named, such as most elements' outer s, or in no orbital, as between the atoms. Most metals' empty p shells aren't projected on, so their neighbours' counts and shares take in part of that weight.", "The empty d shell of Sr is projected on for the shares, and not for the counts.", "The d shell of Sr is wide enough to take in part of the neighbours' states, so its weight in the filled states can be too high.", "These states are calculated without spin–orbit coupling, which would split Bi 6p and Br 4p.", "The remaining notes are on the crystal's structure and ground state.", "With spin–orbit coupling a gap in r²SCAN is usually too narrow, so it needn't be nearer the real one than the gap without."], "values": {"filled_shells": {"Bi 6s": {"electrons_per_atom": 1.7, "centre_eV": -8.11, "lower_mark_eV": -9.8, "upper_mark_eV": -1.0}, "Bi 6p": {"electrons_per_atom": 1.5, "centre_eV": -3.04, "lower_mark_eV": -4.2, "upper_mark_eV": -0.8}, "O 2p": {"electrons_per_atom": 5.1, "centre_eV": -1.97, "lower_mark_eV": -4.4, "upper_mark_eV": -0.7}, "Br 4p": {"electrons_per_atom": 5.7, "centre_eV": -1.88, "lower_mark_eV": -3.0, "upper_mark_eV": -1.2}}, "shares_within_0.3_eV_of_the_valence_band_top_percent": {"O 2p": 62, "Bi 6s": 14, "Bi 6p": 11, "Br 4p": 9, "Sr 4d": 1, "the rest": 3}, "shares_within_0.3_eV_of_the_conduction_band_bottom_percent": {"Bi 6p": 48, "Sr 4d": 12, "O 2p": 7, "Bi 6s": 3, "Br 4p": 2, "the rest": 28}, "shares_of_the_highest_filled_state_percent": {"O 2p": 64, "Bi 6s": 15, "Bi 6p": 9, "Br 4p": 9, "Sr 4d": 1, "the rest": 3}, "shares_of_the_lowest_empty_state_percent": {"Bi 6p": 42, "Sr 4d": 16, "O 2p": 7, "Bi 6s": 4, "the rest": 31}}, "structure": {"cell": {"a": 5.8, "b": 12.925, "c": 5.674}, "sites": [["Sr", "4c", 0, 0.1029, 0.25], ["Bi", "4c", 0, 0.4217, 0.25], ["O", "8e", 0.268, 0, 0], ["Br", "4c", 0, 0.7555, 0.25]], "relaxed_in": "r²SCAN", "starting_structure": "a measured one from the Crystallography Open Database"}, "ground_state": {"method": "r²SCAN", "program": "our DFT code", "energy_above_hull_meV_per_atom": 0, "magnetic_order": "none"}, "notes_on_the_results": {"notes": ["The remaining notes are on the crystal's structure and ground state.", "Without spin–orbit coupling, a wide gap in r²SCAN of an oxide of Bi is typically within about 10% of the measured edge of absorption."]}, "run_times": {"this_property": ["Our DFT code, r²SCAN single point with density of states, 2 runs (10 atoms, 5×5×5 k-mesh, 1,210-point k-mesh for the density of states): 16 s each on 16 vCPUs (AMD EPYC).", "Of these, the runs added for the analysis of the shells (methods run: r²SCAN) used 4.3 vCPU-minutes.", "Of these, the runs added for the analysis of the band edges (methods run: r²SCAN) used 4.3 vCPU-minutes.", "A calculation may also rest on runs that weren't added for it."]}}